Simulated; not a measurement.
{"series": "Ions by the loss of OMe from Si(OH)ₙ(OMe), in the gas", "what_changes": "the number of OH ligands, n", "about": "These values are gathered from the members' own records, and the series may have further members that aren't given here. A pair of members is compared in the methods that have both. The methods disagree on it if two put it in opposite orders, each by more than any stated margin, and it's otherwise too close to tell if one is within that margin. Signs are counted likewise. A percentage is null where the mean size is within the margin. Agreement between methods doesn't show that they're right.", "quantities": [{"quantity": "the threshold at 0 K of dissociative attachment, with the electron on what is lost, in eV", "methods_and_checks": ["A threshold is the least energy that an electron has to bring for the parts at rest, with no barrier or resonance calculated, and a negative one means that the step gives out energy. Single points in PySCF, in a triple-zeta basis with diffuse functions (quadruple zeta for CCSD(T)), on ωB97X-D3(BJ) structures, with a shared spin–orbit shift and, unless the value is vertical, zero-point energy. A member may never have been made. Each ion has the lowest form that any start reached. Other isomers weren't searched for, and may lie lower. Thresholds of attachment aren't checked against measurements."], "members": [{"member": "e⁻ + Si(OMe) → Si + OCH3⁻", "ωB97M-V": 3.08, "PBE0-D3(BJ)": 3.0, "r²SCAN-D4": 2.98, "B2GP-PLYP-D3(BJ)": 3.04, "CCSD(T)": 3.0}, {"member": "e⁻ + Si(OH)2(OMe) → Si(OH)2 + OCH3⁻", "ωB97M-V": 1.16, "PBE0-D3(BJ)": 1.43, "r²SCAN-D4": 1.54, "B2GP-PLYP-D3(BJ)": 1.39, "CCSD(T)": 1.32}, {"member": "e⁻ + Si(OH)3(OMe) → Si(OH)3 + OCH3⁻", "ωB97M-V": 3.86, "PBE0-D3(BJ)": 3.62, "r²SCAN-D4": 3.55, "B2GP-PLYP-D3(BJ)": 3.8, "CCSD(T)": 3.86}], "agreement": {"margin": 0.05, "all methods": {"on_each_member's_sign": {"agree": 3, "disagree": 0}, "on_each_pair's_order": {"agree": 3, "disagree": 0}}, "PBE0-D3(BJ) against ωB97M-V": {"on_each_member's_sign": {"agree": 3, "disagree": 0}, "on_each_pair's_order": {"agree": 3, "disagree": 0}, "mean_difference": -0.0167, "mean_absolute_difference_as_percent_of_the_mean_size": 7.3, "mean_absolute_difference_in_changes_between_members_as_percent_of_their_mean_size": 18.9}, "r²SCAN-D4 against ωB97M-V": {"on_each_member's_sign": {"agree": 3, "disagree": 0}, "on_each_pair's_order": {"agree": 3, "disagree": 0}, "mean_difference": -0.01, "mean_absolute_difference_as_percent_of_the_mean_size": 9.8, "mean_absolute_difference_in_changes_between_members_as_percent_of_their_mean_size": 25.6}, "B2GP-PLYP-D3(BJ) against ωB97M-V": {"on_each_member's_sign": {"agree": 3, "disagree": 0}, "on_each_pair's_order": {"agree": 3, "disagree": 0}, "mean_difference": 0.0433, "mean_absolute_difference_as_percent_of_the_mean_size": 4.1, "mean_absolute_difference_in_changes_between_members_as_percent_of_their_mean_size": 10.7}, "CCSD(T) against ωB97M-V": {"on_each_member's_sign": {"agree": 3, "disagree": 0}, "on_each_pair's_order": {"agree": 3, "disagree": 0}, "mean_difference": 0.0267, "mean_absolute_difference_as_percent_of_the_mean_size": 3.0, "mean_absolute_difference_in_changes_between_members_as_percent_of_their_mean_size": 8.9}}}, {"quantity": "the threshold at 0 K of dissociative ionisation, in eV", "methods_and_checks": ["A threshold is the least energy that an electron has to bring for the parts at rest, with no barrier or resonance calculated, and a negative one means that the step gives out energy. Single points in PySCF, in a triple-zeta basis with diffuse functions (quadruple zeta for CCSD(T)), on ωB97X-D3(BJ) structures, with a shared spin–orbit shift and, unless the value is vertical, zero-point energy. A member may never have been made. Each ion has the lowest form that any start reached. Other isomers weren't searched for, and may lie lower. The check that follows covers only the members that are marked as within it. On 16 measured thresholds of dissociative ionisation (of halomethanes, three hydrides and three carbonyls), ωB97M-V is off by a mean of 0.25 eV (2.1%), which passes the limit of 3% that was set beforehand, as do its trends."], "members": [{"member": "e⁻ + Si(OMe) → Si⁺ + OCH3 + 2 e⁻", "ωB97M-V": 12.44, "PBE0-D3(BJ)": 12.57, "r²SCAN-D4": 12.66, "B2GP-PLYP-D3(BJ)": 12.54, "CCSD(T)": 12.66}, {"member": "e⁻ + Si(OH)2(OMe) → Si(OH)2⁺ + OCH3 + 2 e⁻", "ωB97M-V": 11.74, "PBE0-D3(BJ)": 11.75, "r²SCAN-D4": 11.72, "B2GP-PLYP-D3(BJ)": 11.88, "CCSD(T)": 12.0}, {"member": "e⁻ + Si(OH)3(OMe) → Si(OH)3⁺ + OCH3 + 2 e⁻", "ωB97M-V": 11.92, "PBE0-D3(BJ)": 11.81, "r²SCAN-D4": 11.79, "B2GP-PLYP-D3(BJ)": 11.98, "CCSD(T)": 12.11}], "agreement": {"margin": 0.05, "all methods": {"on_each_member's_sign": {"agree": 3, "disagree": 0}, "on_each_pair's_order": {"agree": 3, "disagree": 0}}, "PBE0-D3(BJ) against ωB97M-V": {"on_each_member's_sign": {"agree": 3, "disagree": 0}, "on_each_pair's_order": {"agree": 3, "disagree": 0}, "mean_difference": 0.01, "mean_absolute_difference_as_percent_of_the_mean_size": 0.7, "mean_absolute_difference_in_changes_between_members_as_percent_of_their_mean_size": 34.3}, "r²SCAN-D4 against ωB97M-V": {"on_each_member's_sign": {"agree": 3, "disagree": 0}, "on_each_pair's_order": {"agree": 3, "disagree": 0}, "mean_difference": 0.0233, "mean_absolute_difference_as_percent_of_the_mean_size": 1.0, "mean_absolute_difference_in_changes_between_members_as_percent_of_their_mean_size": 50.0}, "B2GP-PLYP-D3(BJ) against ωB97M-V": {"on_each_member's_sign": {"agree": 3, "disagree": 0}, "on_each_pair's_order": {"agree": 3, "disagree": 0}, "mean_difference": 0.1, "mean_absolute_difference_as_percent_of_the_mean_size": 0.8, "mean_absolute_difference_in_changes_between_members_as_percent_of_their_mean_size": 11.4}, "CCSD(T) against ωB97M-V": {"on_each_member's_sign": {"agree": 3, "disagree": 0}, "on_each_pair's_order": {"agree": 3, "disagree": 0}, "mean_difference": 0.223, "mean_absolute_difference_as_percent_of_the_mean_size": 1.9, "mean_absolute_difference_in_changes_between_members_as_percent_of_their_mean_size": 10.0}}}, {"quantity": "the threshold at 0 K of dissociative attachment, with the electron on what remains, in eV", "methods_and_checks": ["A threshold is the least energy that an electron has to bring for the parts at rest, with no barrier or resonance calculated, and a negative one means that the step gives out energy. Single points in PySCF, in a triple-zeta basis with diffuse functions (quadruple zeta for CCSD(T)), on ωB97X-D3(BJ) structures, with a shared spin–orbit shift and, unless the value is vertical, zero-point energy. A member may never have been made. Each ion has the lowest form that any start reached. Other isomers weren't searched for, and may lie lower. Thresholds of attachment aren't checked against measurements."], "members": [{"member": "e⁻ + Si(OMe) → Si⁻ + OCH3", "ωB97M-V": 3.26, "PBE0-D3(BJ)": 2.93, "r²SCAN-D4": 2.84, "B2GP-PLYP-D3(BJ)": 3.29, "CCSD(T)": 3.14}, {"member": "e⁻ + Si(OH)3(OMe) → Si(OH)3⁻ + OCH3", "ωB97M-V": 3.88, "PBE0-D3(BJ)": 3.8, "r²SCAN-D4": 3.84, "B2GP-PLYP-D3(BJ)": 4.05, "CCSD(T)": 4.05}], "agreement": {"margin": 0.05, "all methods": {"on_each_member's_sign": {"agree": 2, "disagree": 0}, "on_each_pair's_order": {"agree": 1, "disagree": 0}}, "PBE0-D3(BJ) against ωB97M-V": {"on_each_member's_sign": {"agree": 2, "disagree": 0}, "on_each_pair's_order": {"agree": 1, "disagree": 0}, "mean_difference": -0.205, "mean_absolute_difference_as_percent_of_the_mean_size": 5.7, "mean_absolute_difference_in_changes_between_members_as_percent_of_their_mean_size": 40.3}, "r²SCAN-D4 against ωB97M-V": {"on_each_member's_sign": {"agree": 2, "disagree": 0}, "on_each_pair's_order": {"agree": 1, "disagree": 0}, "mean_difference": -0.23, "mean_absolute_difference_as_percent_of_the_mean_size": 6.4, "mean_absolute_difference_in_changes_between_members_as_percent_of_their_mean_size": 61.3}, "B2GP-PLYP-D3(BJ) against ωB97M-V": {"on_each_member's_sign": {"agree": 2, "disagree": 0}, "on_each_pair's_order": {"agree": 1, "disagree": 0}, "mean_difference": 0.1, "mean_absolute_difference_as_percent_of_the_mean_size": 2.8, "mean_absolute_difference_in_changes_between_members_as_percent_of_their_mean_size": 22.6}, "CCSD(T) against ωB97M-V": {"on_each_member's_sign": {"agree": 2, "disagree": 0}, "on_each_pair's_order": {"agree": 1, "disagree": 0}, "mean_difference": 0.025, "mean_absolute_difference_as_percent_of_the_mean_size": 4.1, "mean_absolute_difference_in_changes_between_members_as_percent_of_their_mean_size": 46.8}}}]}